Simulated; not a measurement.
{"material": "amorphous Al₆₁Si₂₆Ta₁₃ oxide", "nominal_atomic_percent": {"Al": 22.1, "O": 63.77, "Si": 9.42, "Ta": 4.71}, "how_its_cells_were_made": "The learned potential PET-MAD-S 1.6 cooled 6 melts of about 99 atoms (starting temperature 3700 to 4400 K) at 81 to 96 K/ps, with its pressure corrected to DFT's, to 45% of their starting temperature, and then to 300 K in a few ps. VASP, in r²SCAN+rVV10 without spin, then relaxed each glass's atoms and volume at 0 K. Springs kept the hot anions from pairing. So fast a quench leaves more disorder than a real glass has, and the composition may really crystallise or unmix.", "cell": "Number 1 of 6. One cell's values scatter about the glass's.", "atoms_in_the_cell": {"Al": 21, "O": 62, "Si": 9, "Ta": 5}, "structure": {"method": "A learned potential's quench, last relaxed in r²SCAN+rVV10 by our DFT code.", "cubic_cell_side_angstrom": 10.569, "positions_angstrom": {"Al": [[9.75, 1.91, 1.74], [2.16, 7.87, 3.79], [3.08, 0.48, 2.99], [6.97, 0.53, 6.76], [1.67, 2.79, 3.37], [10.56, 0.64, 4.23], [9.9, 7.51, 1.93], [6.54, 3.54, 3.04], [4.76, 9.23, 5.43], [4.11, 0.68, 7.65], [7.27, 5.18, 8.47], [7.64, 3.8, 0.21], [4.21, 6.57, 7.85], [0.2, 2.24, 6.64], [0.58, 5.21, 2.58], [3.76, 3.8, 2.05], [9.67, 3.37, 4.19], [4.62, 4.38, 10.0], [10.22, 6.47, 5.32], [7.12, 8.76, 1.27], [2.95, 9.27, 1.01]], "O": [[0.94, 7.74, 5.21], [0.47, 3.88, 10.15], [9.23, 2.86, 6.04], [4.44, 5.27, 1.0], [2.51, 6.21, 7.62], [2.96, 9.06, 5.25], [0.75, 2.79, 4.91], [3.56, 6.77, 3.81], [6.31, 8.41, 4.91], [6.09, 1.91, 2.63], [7.5, 4.66, 6.8], [10.19, 8.47, 0.6], [10.02, 10.02, 9.1], [7.76, 3.74, 4.32], [10.34, 0.57, 0.74], [4.62, 0.01, 3.96], [3.27, 4.0, 9.0], [8.18, 9.97, 6.17], [6.39, 7.27, 0.73], [1.82, 9.55, 10.31], [2.64, 10.3, 7.49], [8.33, 8.15, 2.54], [4.17, 2.9, 0.52], [8.52, 7.21, 5.32], [10.18, 5.15, 4.14], [2.52, 9.26, 2.71], [3.23, 4.62, 5.28], [4.92, 4.32, 3.29], [7.49, 0.96, 8.37], [10.03, 5.75, 1.19], [0.86, 8.25, 7.76], [7.33, 4.32, 1.75], [7.82, 9.95, 0.13], [5.87, 9.81, 1.85], [4.9, 7.71, 6.7], [3.78, 7.85, 0.71], [3.47, 0.43, 1.16], [10.02, 9.56, 4.07], [3.9, 2.2, 6.82], [4.79, 6.3, 9.46], [6.35, 4.08, 9.57], [9.32, 1.64, 3.46], [1.37, 0.96, 3.24], [5.33, 10.38, 6.71], [10.24, 1.96, 8.5], [4.44, 0.94, 9.32], [0.44, 0.49, 6.02], [1.42, 3.23, 7.56], [3.32, 2.3, 2.99], [0.46, 6.34, 9.4], [7.1, 6.83, 7.95], [5.74, 5.73, 4.98], [10.52, 5.85, 6.91], [0.82, 7.02, 2.79], [2.18, 4.45, 2.61], [6.68, 2.11, 6.09], [8.67, 4.92, 9.67], [0.03, 3.36, 2.41], [4.9, 5.02, 7.3], [7.3, 10.55, 3.79], [8.56, 2.29, 0.38], [2.01, 1.81, 9.93]], "Si": [[0.27, 9.74, 10.49], [10.19, 5.26, 10.21], [0.98, 2.74, 9.11], [4.26, 5.43, 4.33], [0.95, 6.62, 7.89], [3.53, 1.51, 10.49], [4.9, 6.78, 0.46], [5.94, 0.36, 2.99], [7.67, 3.32, 5.92]], "Ta": [[1.46, 9.4, 6.42], [3.35, 3.92, 7.09], [8.25, 9.11, 4.49], [6.66, 6.86, 6.11], [8.69, 0.66, 9.7]]}}, "density": {"method": "The volume that VASP's r²SCAN+rVV10 gave after the learned potential's quench.", "known_error": "It was 4% from the measured density (root mean square) in 45 oxide glasses and dense films.", "g_per_cm3": 3.82}, "thermal_conductivity": {"method": "Calculated by the harmonic theory of Allen and Feldman, in r²SCAN+rVV10 without spin, by our plane-wave PAW DFT code. That relaxed the cell's atoms again at its volume, to 0.003 eV/Å, and found its force constants by perturbation theory, at 500 eV and Γ. They were interpolated to 4×4×4 wavevectors, with the long-ranged forces of the Born charges. A mode's diffusivity sums its couplings to the others by the heat flux, and we gave that sum's delta function a Gaussian's standard deviation of 1.5 meV, which is four spacings of the lower half of the modes. The modes have Bose–Einstein statistics, and the structure is frozen at every temperature. Anharmonicity, the long free paths of sound waves, any electrons' heat and a film's interfaces are left out.", "known_error": "It usually reads low, and it failed its check on films. For about 55 bulk oxide glasses at room temperature, it gave a median 0.8 of the measured value, and 0.65 to 1.1 for eight in ten. About a quarter of those were measured as diffusivities, which we multiplied by our own heat capacities. For 19 oxide and nitride films the median was 0.8 too, but that range was 0.5 to 1.6, and it predicted the changes between one laboratory's films no better than assuming none. In–Zn and In–Ga–Zn oxides read 0.45 to 0.75, and no oxide of Hf or Zr could be checked. Other temperatures are nearly unchecked, and the cold values can be much lower still, as Si₃N₄'s was at 100 K.", "at_300_k_w_per_m_k": 0.945, "along_x_y_and_z_at_300_k_w_per_m_k": [0.903, 0.99, 0.943], "by_temperature_w_per_m_k": {"100 K": 0.391, "150 K": 0.593, "200 K": 0.747, "250 K": 0.861, "300 K": 0.945, "400 K": 1.06, "500 K": 1.12, "600 K": 1.16}}, "dielectric_response": {"method": "Perturbation theory in r²SCAN+rVV10 by our DFT code, on a shifted 2×2×2 mesh, with the ions' part from the harmonic modes at Γ. One soft mode can dominate that part in a cell.", "known_error": "These weren't themselves checked against measurements. In 356 oxide cells both constants were a median 2% above those of a method in VASP, whose static constant erred by about 25% against measured oxides. That one was 1.6 to 1.8 times too high for five of nine films with much La or Zr, and only 0.4 to 0.6 of the four highest measured constants, those of Nb₂O₅, SrTa₂O₆, LaLuO₃ and a bismuth borate.", "electronic_dielectric_constant": 2.84, "static_dielectric_constant": 7.69, "mean_born_charges_e": {"Al": 2.85, "O": -1.84, "Si": 3.32, "Ta": 4.88}}, "run_times": ["r²SCAN+rVV10 relaxation, perturbation theory with a field and Allen–Feldman sums in our DFT code (97 atoms): 359 s on 16 vCPUs (AMD EPYC)."]}